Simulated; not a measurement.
{"formula": "CoIrP", "space_group": "F-43m", "property": "orbital make-up of the electronic states", "method": {"name": "r²SCAN, with Löwdin's projections of the states", "program": "our DFT code", "known_error": "In our tests on 61 crystals, our DFT code and VASP agreed within 0.05 eV on a centre and 1 point on a share nine times in ten, but another choice of orbitals often changes a share by 10 to 60% of itself, and typically moves a centre by 0.1 eV, or by 0.3 for an early metal's d and 0.7 for a metal's p."}, "notes": ["Our DFT code projects the states on free atoms' orbitals, made orthogonal by Löwdin's method, and our own script averages over energy, so counts and shares are approximate.", "A shell's centre is the mean energy of the middle 80% of its filled states, over all its element's atoms, and its marks are the means around their 10% and 90% points. Its count includes its share of the bonds, so a formally empty shell has one too.", "Energies are from the Fermi level, and states are counted down to −12 eV, or −17 for P 3p. A shell may have gaps between its marks, so its centre is a mean and needn't be a level. Weight in a distant band can pull a mark far out, and the centre too.", "Densities of states are of both spins, and are converged to about 5%, except beside narrow peaks and in dips. Those at the Fermi level are averaged over about 0.1 eV, so beside a steep edge they take in its tail.", "The rest of the states lies in shells that aren't named, such as most elements' outer s, or in no orbital, as between the atoms. Most metals' empty p shells aren't projected on, so their neighbours' counts and shares take in part of that weight.", "These states are calculated without spin–orbit coupling, which would split Ir 5d."], "structure": {"cell": {"a": 5.35}, "sites": [["Co", "4a", 0, 0, 0], ["Ir", "4b", 0.5, 0.5, 0.5], ["P", "4c", 0.25, 0.25, 0.25]], "relaxed_in": "r²SCAN", "starting_structure": "a calculated one from the Alexandria database"}, "values": {"filled_shells": {"Co 3d": {"electrons_per_atom": 8.0, "centre_eV": -1.64, "lower_mark_eV": -4.3, "upper_mark_eV": -0.6}, "Ir 5d": {"electrons_per_atom": 7.9, "centre_eV": -3.75, "lower_mark_eV": -6.8, "upper_mark_eV": -1.0}, "P 3p": {"electrons_per_atom": 3.5, "centre_eV": -6.29, "lower_mark_eV": -7.9, "upper_mark_eV": -2.7}}, "states_at_the_fermi_level_per_eV_per_atom": 0.35, "mean_states_per_eV_per_atom_in_ranges_from_the_fermi_level": {"−1.5 to 0 eV": 1.3, "−0.3 to 0 eV": 0.42, "0 to 0.3 eV": 0.31, "0 to 1.5 eV": 0.35}, "shares_at_the_fermi_level_percent": {"Co 3d": 51, "Ir 5d": 26, "P 3p": 10, "the rest": 13}, "states_at_the_fermi_level_per_eV_per_atom_of_its_element": {"Co 3d": 0.53, "Ir 5d": 0.27, "P 3p": 0.11}}, "ground_state": {"method": "r²SCAN", "program": "our DFT code", "energy_above_hull_meV_per_atom": 0, "magnetic_order": "none"}, "notes_on_the_results": {"notes": ["Within 1.5 eV of the Fermi level the density of states, per eV and atom and averaged over about 0.1 eV, is highest (1.96) at −0.80 eV. It stays above half of that from −2.08 to −0.43 eV, which reaches beyond those 1.5 eV. Within 1.5 eV of the Fermi level it is lowest (0.19) at +0.85 eV."]}, "run_times": {"this_property": ["Our DFT code, r²SCAN single point with density of states (3 atoms, 12×12×12 k-mesh, 21×21×21 k-mesh for the density of states): 13 s on 4 vCPUs (AMD EPYC)."]}}